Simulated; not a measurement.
{"formula": "Ba6Pd2Cu", "space_group": "C2/m", "property": "Bader charges", "method": {"name": "r²SCAN+rVV10, with Bader's analysis of the density", "program": "our DFT code", "known_error": "In our tests on over 100 crystals, our DFT code's and VASP's mean charges of an element differed by 0.01 e in the median, and by about 0.3 e at most, in perchlorates, where our DFT code's match a calculation with all the electrons."}, "notes": ["Sites are numbered by element in the order of the structure's list, and are given only where an element's atoms differ by 0.05 e or more.", "A Bader charge is not an oxidation state: in a salt it's usually smaller, and in an alloy it also counts how the atoms share the space.", "Our own script averages the atoms' charges, and gives any maximum of the density on a bond between two like atoms of a non-metal or metalloid to those atoms."], "caution": "Some of these results are doubtful; see the notes after them.", "values": {"mean_charges_e": null}, "structure": {"cell": {"a": 19.697, "b": 4.612, "c": 9.033, "beta": 101.29}, "sites": [["Ba", "4i", 0.1661, 0, 0.095], ["Ba", "4i", 0.1698, 0, 0.5737], ["Ba", "4i", 0.4955, 0, 0.7522], ["Pd", "4i", 0.3337, 0, 0.6678], ["Cu", "2a", 0, 0, 0]], "relaxed_in": "r²SCAN+rVV10", "starting_structure": "a calculated one from the Alexandria database"}, "ground_state": {"method": "r²SCAN+rVV10", "program": "our DFT code", "energy_above_hull_meV_per_atom": 40, "magnetic_order": "ferromagnetic", "kind_of_order_is_decided_in_this_method": false}, "notes_on_the_results": {"notes": ["A run for this analysis departs from the ground state's: a moment differs by 0.60 μB. So one of the two isn't converged, or they are in different states. For that reason its figures, which follow, don't count as the crystal's values.", "Bader charges, in e, as each element's mean: Ba +0.78, Pd −1.66 and Cu −1.38.", "Where an element's atoms differ, their charges by site are: Ba1 +0.78, Ba2 +0.82 and Ba3 +0.74.", "The atoms' regions have mean volumes, in Å³, of: Ba 45.8, Pd 43.2 and Cu 41.2.", "The remaining notes are on the crystal's structure and ground state.", "The magnetic order is undecided, since no order with opposed spins was tried. DFT often gives a metal weak moments that the real one lacks, so this one's may not be real."]}, "run_times": {"this_property": ["Our DFT code, r²SCAN+rVV10 single point with Bader charges (9 atoms, 240 k-points, spin-polarised): 1.8 min on 16 vCPUs (AMD EPYC)."]}}